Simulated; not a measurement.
{"series": "Capture at the levels of C_N–O_i in β-Si₃N₄", "what_changes": "the charge", "about": "These values are gathered from the members' own records, and the series may have further members that aren't given here. A pair of members is compared in the methods that have both. The methods disagree on it if two put it in opposite orders, each by more than any stated margin, and it's otherwise too close to tell if one is within that margin. Signs are counted likewise. A percentage is null where the mean size is within the margin. Agreement between methods doesn't show that they're right.", "quantities": [{"quantity": "the level above the valence band, in eV", "methods_and_checks": ["DFT, in supercells of 120 to 224 sites, with the screened hybrid HSE06, r²SCAN with 1/ε∞ of exact exchange (DD-r²SCAN), the middle-range hybrid HISS and plain r²SCAN. Each has its own band edges and its own curves, along the line between the two charges' minima. A small v is a vacancy. HSE06's levels passed their lab check, missing 55 measured ones, mostly in Si, Ge and GaN, by 0.13 eV on average (10% of the gap), while HISS's and r²SCAN's failed it. HSE06's differences within a host missed by 0.14 eV, nearly their own mean size, its only three in oxides were about 0.4 eV too shallow, and no gate oxide or silicon nitride was checked."], "members": [{"member": "(0/-1)", "note": "It lies on site 2 of N's 2 kinds (3 Si at a mean 1.74 Å in the crystal).", "HSE06": 1.42, "DD-r²SCAN": 2.05, "HISS": 1.93, "r²SCAN": 0.84}, {"member": "(-1/-2)", "note": "It lies on site 2 of N's 2 kinds (3 Si at a mean 1.74 Å in the crystal). -2 is never the stable charge. Its own record has further notes.", "HSE06": 4.91, "DD-r²SCAN": 5.27, "HISS": 5.43, "r²SCAN": 4.0}, {"member": "(-2/-3)", "note": "It lies on site 2 of N's 2 kinds (3 Si at a mean 1.74 Å in the crystal). -2 is never the stable charge. Its own record has further notes.", "HSE06": 3.33, "DD-r²SCAN": 3.92, "HISS": 3.8, "r²SCAN": 2.82}], "agreement": {"margin": 0.03, "all methods": {"on_each_member's_sign": {"disagree": 0}, "on_each_pair's_order": {"disagree": 0}}, "DD-r²SCAN against HSE06": {"on_each_member's_sign": {"disagree": 0}, "on_each_pair's_order": {"disagree": 0}, "mean_difference": 0.527, "mean_absolute_difference_as_percent_of_the_mean_size": 16.4, "mean_absolute_difference_in_changes_between_members_as_percent_of_their_mean_size": 7.7}, "HISS against HSE06": {"on_each_member's_sign": {"disagree": 0}, "on_each_pair's_order": {"disagree": 0}, "mean_difference": 0.5, "mean_absolute_difference_as_percent_of_the_mean_size": 15.5, "mean_absolute_difference_in_changes_between_members_as_percent_of_their_mean_size": 1.4}, "r²SCAN against HSE06": {"on_each_member's_sign": {"disagree": 0}, "on_each_pair's_order": {"disagree": 0}, "mean_difference": -0.667, "mean_absolute_difference_as_percent_of_the_mean_size": 20.7, "mean_absolute_difference_in_changes_between_members_as_percent_of_their_mean_size": 11.5}}}, {"quantity": "the mean of the two charges' relaxation energies, in eV", "methods_and_checks": ["DFT, in supercells of 120 to 224 sites, with the screened hybrid HSE06, r²SCAN with 1/ε∞ of exact exchange (DD-r²SCAN), the middle-range hybrid HISS and plain r²SCAN. Each has its own band edges and its own curves, along the line between the two charges' minima. A small v is a vacancy. These missed their lab check: 20 in HSE06, mostly in GaN, were too large by 0.17 eV on average (53% of their mean), as an offset and not a factor, though changes within a host were good to 28%."], "members": [{"member": "(0/-1)", "note": "It lies on site 2 of N's 2 kinds (3 Si at a mean 1.74 Å in the crystal). r²SCAN's rests on an extended curve.", "HSE06": 1.13, "DD-r²SCAN": 1.22, "HISS": 1.26, "r²SCAN": 0.95}, {"member": "(-1/-2)", "note": "It lies on site 2 of N's 2 kinds (3 Si at a mean 1.74 Å in the crystal). -2 is never the stable charge. Its own record has further notes. HSE06's, DD-r²SCAN's, HISS's and r²SCAN's rest on an extended curve.", "HSE06": 3.03, "DD-r²SCAN": 3.26, "HISS": 3.38, "r²SCAN": 2.88}, {"member": "(-2/-3)", "note": "It lies on site 2 of N's 2 kinds (3 Si at a mean 1.74 Å in the crystal). -2 is never the stable charge. Its own record has further notes.", "HSE06": 1.48, "DD-r²SCAN": 1.49, "HISS": 1.5, "r²SCAN": 1.39}], "agreement": {"margin": 0.03, "all methods": {"on_each_member's_sign": {"disagree": 0}, "on_each_pair's_order": {"disagree": 0}}, "DD-r²SCAN against HSE06": {"on_each_member's_sign": {"disagree": 0}, "on_each_pair's_order": {"disagree": 0}, "mean_difference": 0.11, "mean_absolute_difference_as_percent_of_the_mean_size": 5.9, "mean_absolute_difference_in_changes_between_members_as_percent_of_their_mean_size": 11.6}, "HISS against HSE06": {"on_each_member's_sign": {"disagree": 0}, "on_each_pair's_order": {"disagree": 0}, "mean_difference": 0.167, "mean_absolute_difference_as_percent_of_the_mean_size": 8.9, "mean_absolute_difference_in_changes_between_members_as_percent_of_their_mean_size": 17.4}, "r²SCAN against HSE06": {"on_each_member's_sign": {"disagree": 0}, "on_each_pair's_order": {"disagree": 0}, "mean_difference": -0.14, "mean_absolute_difference_as_percent_of_the_mean_size": 7.4, "mean_absolute_difference_in_changes_between_members_as_percent_of_their_mean_size": 4.7}}}, {"quantity": "the classical barrier to capturing an electron, in eV, where the level is in the gap and the curves give one under 2.5", "methods_and_checks": ["DFT, in supercells of 120 to 224 sites, with the screened hybrid HSE06, r²SCAN with 1/ε∞ of exact exchange (DD-r²SCAN), the middle-range hybrid HISS and plain r²SCAN. Each has its own band edges and its own curves, along the line between the two charges' minima. A small v is a vacancy. These missed their lab check: half of 16 in HSE06 were 0.12 to 2.3 eV where the measured activation energy is under 0.09, so a high one doesn't show that the real capture is slow."], "members": [{"member": "(0/-1)", "note": "It lies on site 2 of N's 2 kinds (3 Si at a mean 1.74 Å in the crystal). HSE06's is over 2.5."}, {"member": "(-1/-2)", "note": "It lies on site 2 of N's 2 kinds (3 Si at a mean 1.74 Å in the crystal). -2 is never the stable charge. Its own record has further notes. HSE06's, DD-r²SCAN's, HISS's and r²SCAN's rest on an extended curve."}, {"member": "(-2/-3)", "note": "It lies on site 2 of N's 2 kinds (3 Si at a mean 1.74 Å in the crystal). -2 is never the stable charge. Its own record has further notes."}]}, {"quantity": "the classical barrier to capturing a hole, in eV, where the level is in the gap and the curves give one under 2.5", "methods_and_checks": ["DFT, in supercells of 120 to 224 sites, with the screened hybrid HSE06, r²SCAN with 1/ε∞ of exact exchange (DD-r²SCAN), the middle-range hybrid HISS and plain r²SCAN. Each has its own band edges and its own curves, along the line between the two charges' minima. A small v is a vacancy. These missed their lab check: half of 16 in HSE06 were 0.12 to 2.3 eV where the measured activation energy is under 0.09, so a high one doesn't show that the real capture is slow."], "members": [{"member": "(0/-1)", "note": "It lies on site 2 of N's 2 kinds (3 Si at a mean 1.74 Å in the crystal). HSE06's, DD-r²SCAN's, HISS's and r²SCAN's rest on an extended curve.", "HSE06": 0.02, "HISS": 0.08, "r²SCAN": 0.0}, {"member": "(-1/-2)", "note": "It lies on site 2 of N's 2 kinds (3 Si at a mean 1.74 Å in the crystal). -2 is never the stable charge. Its own record has further notes."}, {"member": "(-2/-3)", "note": "It lies on site 2 of N's 2 kinds (3 Si at a mean 1.74 Å in the crystal). -2 is never the stable charge. Its own record has further notes. HSE06's is over 2.5."}]}]}